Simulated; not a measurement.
{"material": "amorphous SiO₂/largely crystalline HfO₂ with an oxide layer of 75% Ta and 25% B", "family": "dipole layers between amorphous silica and largely crystalline hafnia", "design": {"dopant": "Ta", "codopant": "B", "share": 25}, "added_cations_1e14_per_cm2": {"B": 1.81, "Ta": 5.44}, "method": "Learned potentials made this structure. NEP89 quenched the two films, and PET-MAD relaxed them, and then, with every mass set to 25 u, melted the middle of the stack at 5000 K, held it at 3200 K for 4.5 ps, cooled it to 1400 K in 9 ps and then to 100 K, and relaxed it. r²SCAN at 500 eV (PAW, Γ point, dipole correction) then relaxed it for up to 12 steps, towards 0.12 eV/Å. Atoms tagged 0 stayed where the potentials put them, and those tagged 2 moved as one body. The undoped stacks' and crystalline oxides' values were calculated beforehand in the DFT code, with the same PAW files. A threshold shift is the vacuum step of a blank, which is the same stack with a layer of HfO₂, less this stack's.", "check_against_measurements": "This method missed its check: for six elements, differences between mean shifts were 0.32 V off, where 0.25 was allowed and predicting no change gives 0.44. That supports a large change's direction, and not its size. The other quantities are unchecked.", "limits": "There is no silicon channel, gate metal or fixed charge, and the layer was put at the interface by hand. The potentials have no explicit long-range electrostatics. PET-MAD's energies favour large dipoles more than r²SCAN's do, so it probably exaggerates differences between layers. The slab's free faces can set its gap. The melt's height is fixed by an assumed volume for each oxide, which the added thickness mostly repeats.", "note": "This is one small glass. Its step scatters from glass to glass by 0.6 to 1.2 V, depending on the layer, so only the mean of many is a prediction. A state's shares are as the DFT code divides it among the atoms, and another division would give other shares.", "zero_of_the_shifts": "The blank only adds HfO₂ to HfO₂, which should shift nothing, yet its vacuum step lies 0.26 ± 0.05 V from that of the stack with no layer, for an unknown cause. So the zero of these shifts is unsure by about that much, and those from the blank were mostly more negative than the measured ones. This layer's mean shift is negative from the blank and positive from the stack with no layer, so the calculation doesn't show which way it moves a threshold.", "threshold_shift_of_all_cells_V": {"mean": -0.189, "standard_error": 0.071, "cells": 127, "mean_from_the_stack_with_no_layer": 0.075}, "r2SCAN": {"vacuum_step_hafnia_less_silica_eV": -0.761, "slab_gap_eV": 3.354, "highest_filled_state_shares": {"Si": 0.0, "O": 0.95, "Hf": 0.05, "Ta": 0.0, "B": 0.0}, "lowest_empty_state_shares": {"Si": 0.01, "O": 0.34, "Hf": 0.02, "Ta": 0.62, "B": 0.01}, "threshold_shift_V": -0.09, "largest_force_left_eV_per_angstrom": 0.103, "dopants": {"B": {"effective_coordination_number": 2.93, "oxygen_bond_angstrom": 1.373, "share_of_its_oxygens_on_Si": 0.33, "share_of_its_oxygens_on_Hf": 0.67}, "Ta": {"effective_coordination_number": 4.92, "oxygen_bond_angstrom": 1.939, "share_of_its_oxygens_on_Si": 0.15, "share_of_its_oxygens_on_Hf": 0.69}}, "Si_O_Si_bridges": 45, "oxygens_on_one_Si": 6, "O_O_bonds": 0}, "structure_from_the_learned_potentials": {"cell_angstrom": [10.5, 10.5, 29.0], "elements": "Si O Si O O O O O O Si O O O O Si Si O Si O Si O O O O Si O Si Si O O Si O O Si Si Si O O O Si O Si O O O Si Si Si Si O O O O O O O O O O O Si Si O O Si O O Si O O O O O O O Hf Hf O O Hf O O O Hf O O Hf O Hf O O Hf O Hf O O Hf Hf O O Hf O O Hf O O O O Hf Hf Hf O O O O O Hf O Hf O O O O O O O O Hf Hf O O O Hf Hf Hf O O O O O O Hf Hf O O O O Ta O O O Ta Ta O O O B B O O O O O O O Ta Ta O O Ta", "tags": "00010100001101010001111001111001111101100101001000011001000111011110001111212111112121212121211111221211212122221112212222211211122122121222122211111111111111111111111111", "positions_angstrom": [[9.522, 5.212, 6.24], [1.116, 10.161, 7.451], [8.882, 2.516, 6.233], [0.333, 0.52, 11.807], [2.77, 6.05, 5.408], [0.194, 3.116, 11.55], [8.828, 3.955, 5.456], [6.67, 3.954, 8.806], [2.35, 8.626, 5.526], [1.227, 9.735, 5.861], [9.138, 9.031, 12.199], [8.568, 7.521, 10.051], [7.623, 1.512, 5.966], [4.7, 8.256, 9.942], [9.323, 7.994, 6.18], [3.526, 4.512, 8.952], [2.025, 3.406, 5.145], [4.542, 7.228, 8.691], [2.175, 1.933, 7.196], [3.639, 0.862, 10.592], [6.389, 1.614, 14.233], [0.634, 1.546, 9.422], [1.482, 5.615, 12.399], [5.944, 7.46, 7.872], [6.15, 8.318, 6.492], [3.504, 9.979, 11.458], [7.97, 8.411, 11.268], [10.047, 7.665, 9.337], [3.012, 0.462, 9.138], [8.635, 5.38, 7.608], [1.447, 2.0, 5.739], [7.5, 1.869, 10.031], [5.164, 1.412, 10.552], [5.911, 8.21, 13.468], [0.945, 1.803, 11.016], [1.712, 6.031, 10.824], [1.71, 0.561, 5.018], [4.339, 3.191, 9.254], [4.486, 7.985, 12.722], [3.375, 7.465, 5.976], [9.518, 6.581, 5.398], [9.263, 3.912, 11.563], [7.717, 8.217, 6.072], [4.516, 5.747, 9.243], [3.365, 7.484, 7.601], [2.111, 4.739, 6.121], [0.129, 9.434, 11.723], [8.258, 4.146, 8.583], [6.875, 0.624, 7.132], [3.033, 4.495, 7.417], [9.944, 7.774, 7.686], [8.264, 2.976, 12.477], [2.541, 1.885, 11.265], [5.924, 9.937, 6.584], [8.842, 2.826, 7.831], [0.224, 8.968, 10.145], [4.935, 7.755, 5.521], [0.576, 4.932, 6.62], [10.242, 9.147, 5.492], [0.443, 6.428, 9.874], [7.608, 0.399, 9.508], [5.862, 2.551, 9.413], [5.98, 1.523, 8.125], [7.313, 9.714, 10.491], [3.812, 8.402, 11.299], [8.898, 4.302, 10.059], [6.955, 7.714, 12.295], [1.67, 0.915, 8.348], [10.326, 1.927, 5.861], [8.086, 10.448, 7.978], [2.339, 4.761, 10.042], [2.602, 7.376, 10.962], [8.073, 8.945, 20.275], [6.341, 8.005, 18.01], [1.416, 4.643, 23.978], [10.04, 9.117, 20.074], [8.422, 6.088, 22.448], [1.471, 1.38, 20.269], [8.959, 1.327, 15.259], [10.279, 5.704, 19.222], [9.543, 4.074, 14.651], [9.876, 0.147, 18.766], [6.665, 2.253, 21.972], [10.13, 1.996, 19.705], [1.41, 2.2, 23.915], [4.627, 8.685, 19.859], [3.165, 3.496, 23.554], [8.366, 1.456, 20.455], [6.666, 3.502, 23.558], [8.583, 2.442, 17.869], [4.92, 9.894, 23.974], [3.282, 2.098, 19.677], [10.163, 7.495, 21.957], [2.805, 7.778, 19.809], [6.038, 5.473, 17.294], [1.486, 6.226, 20.268], [8.526, 0.34, 17.092], [5.235, 9.89, 18.464], [6.67, 10.222, 22.161], [8.422, 9.9, 23.972], [5.142, 2.321, 15.902], [3.17, 4.966, 22.162], [1.507, 9.053, 20.429], [6.923, 7.425, 19.91], [10.166, 10.222, 22.15], [1.527, 4.721, 15.114], [3.164, 2.245, 21.966], [0.113, 3.796, 19.278], [4.92, 0.837, 22.452], [10.169, 8.749, 23.54], [1.417, 0.834, 22.439], [10.158, 2.249, 21.96], [3.812, 0.889, 15.568], [5.677, 2.661, 17.794], [8.485, 6.181, 20.266], [8.418, 2.207, 23.924], [4.92, 6.085, 22.451], [4.799, 3.305, 20.277], [3.171, 8.748, 23.544], [6.68, 7.501, 21.966], [3.173, 7.494, 21.962], [3.171, 10.218, 22.154], [4.914, 4.646, 23.982], [3.713, 6.347, 18.12], [3.901, 3.797, 15.882], [1.419, 7.452, 23.91], [6.966, 0.377, 18.526], [0.414, 7.956, 16.843], [6.576, 2.095, 19.764], [8.429, 7.457, 23.922], [6.668, 4.973, 22.168], [6.638, 0.15, 16.025], [8.417, 0.841, 22.446], [1.418, 6.08, 22.444], [4.902, 4.766, 18.941], [4.912, 2.203, 23.928], [1.94, 8.802, 17.788], [4.924, 7.453, 23.92], [8.419, 4.651, 23.979], [10.168, 4.967, 22.158], [3.538, 6.443, 15.718], [6.674, 8.75, 23.55], [10.165, 3.497, 23.55], [1.42, 9.894, 23.965], [1.076, 8.734, 12.862], [3.518, 0.602, 18.208], [9.478, 5.269, 12.422], [5.108, 7.197, 16.611], [10.092, 7.721, 18.684], [4.351, 8.932, 16.808], [6.24, 9.775, 13.77], [2.521, 10.418, 16.614], [0.3, 5.398, 13.868], [4.961, 0.859, 20.21], [1.042, 5.985, 17.396], [8.933, 5.352, 17.567], [1.004, 8.412, 14.176], [6.443, 0.271, 14.675], [1.53, 9.071, 15.232], [5.962, 7.412, 14.889], [9.373, 9.16, 16.514], [5.178, 6.169, 20.314], [3.059, 3.819, 18.383], [7.021, 4.121, 19.319], [0.296, 7.216, 14.603], [8.223, 2.744, 14.388], [7.634, 4.101, 17.512], [7.027, 3.598, 15.651], [1.177, 1.02, 16.783], [2.668, 5.059, 16.682]]}, "structure_after_r2SCAN": {"cell_angstrom": [10.5, 10.5, 29.0], "elements": "Si O Si O O O O O O Si O O O O Si Si O Si O Si O O O O Si O Si Si O O Si O O Si Si Si O O O Si O Si O O O Si Si Si Si O O O O O O O O O O O Si Si O O Si O O Si O O O O O O O Hf Hf O O Hf O O O Hf O O Hf O Hf O O Hf O Hf O O Hf Hf O O Hf O O Hf O O O O Hf Hf Hf O O O O O Hf O Hf O O O O O O O O Hf Hf O O O Hf Hf Hf O O O O O O Hf Hf O O O O Ta O O O Ta Ta O O O B B O O O O O O O Ta Ta O O Ta", "tags": "00010100001101010001111001111001111101100101001000011001000111011110001111212111112121212121211111221211212122221112212222211211122122121222122211111111111111111111111111", "positions_angstrom": [[9.522, 5.212, 6.24], [1.116, 10.161, 7.451], [8.882, 2.516, 6.233], [0.269, 0.532, 11.761], [2.77, 6.05, 5.408], [0.193, 3.134, 11.566], [8.828, 3.955, 5.456], [6.67, 3.954, 8.806], [2.35, 8.626, 5.526], [1.227, 9.735, 5.861], [9.12, 8.997, 12.141], [8.552, 7.501, 9.99], [7.623, 1.512, 5.966], [4.704, 8.3, 9.896], [9.323, 7.994, 6.18], [3.532, 4.514, 8.945], [2.025, 3.406, 5.145], [4.542, 7.228, 8.691], [2.175, 1.933, 7.196], [3.628, 0.874, 10.6], [6.323, 1.623, 13.923], [0.642, 1.574, 9.414], [1.474, 5.64, 12.321], [5.944, 7.46, 7.872], [6.15, 8.318, 6.492], [3.474, 9.979, 11.438], [7.954, 8.387, 11.201], [10.032, 7.663, 9.309], [3.009, 0.478, 9.141], [8.635, 5.38, 7.608], [1.447, 2.0, 5.739], [7.491, 1.871, 10.024], [5.149, 1.43, 10.561], [5.881, 8.187, 13.304], [0.931, 1.816, 11.014], [1.705, 6.036, 10.755], [1.71, 0.561, 5.018], [4.348, 3.197, 9.244], [4.437, 7.934, 12.621], [3.375, 7.465, 5.976], [9.518, 6.581, 5.398], [9.278, 3.957, 11.488], [7.717, 8.217, 6.072], [4.517, 5.753, 9.253], [3.365, 7.484, 7.601], [2.111, 4.739, 6.121], [0.085, 9.448, 11.627], [8.258, 4.146, 8.583], [6.875, 0.624, 7.132], [3.033, 4.495, 7.417], [9.944, 7.774, 7.686], [8.182, 3.048, 12.271], [2.523, 1.884, 11.281], [5.924, 9.937, 6.584], [8.842, 2.826, 7.831], [0.176, 9.005, 10.053], [4.935, 7.755, 5.521], [0.576, 4.932, 6.62], [10.242, 9.147, 5.492], [0.431, 6.431, 9.826], [7.605, 0.406, 9.5], [5.864, 2.55, 9.412], [5.98, 1.523, 8.125], [7.309, 9.712, 10.463], [3.777, 8.411, 11.226], [8.989, 4.325, 9.98], [6.924, 7.643, 12.165], [1.67, 0.915, 8.348], [10.326, 1.927, 5.861], [8.086, 10.448, 7.978], [2.322, 4.745, 10.002], [2.597, 7.38, 10.82], [8.025, 8.993, 19.955], [6.274, 8.086, 17.692], [1.365, 4.697, 23.62], [9.985, 9.185, 19.767], [8.37, 6.142, 22.09], [1.418, 1.44, 19.912], [8.913, 1.308, 14.926], [10.226, 5.758, 18.917], [9.421, 4.119, 14.486], [9.832, 0.203, 18.433], [6.613, 2.306, 21.614], [10.088, 2.058, 19.353], [1.358, 2.253, 23.558], [4.552, 8.752, 19.508], [3.114, 3.549, 23.197], [8.33, 1.518, 20.101], [6.615, 3.556, 23.201], [8.526, 2.492, 17.497], [4.868, 9.947, 23.617], [3.235, 2.154, 19.352], [10.112, 7.549, 21.599], [2.733, 7.861, 19.475], [6.0, 5.526, 17.0], [1.439, 6.281, 19.921], [8.474, 0.369, 16.777], [5.178, 9.96, 18.127], [6.618, 10.276, 21.804], [8.371, 9.954, 23.615], [5.072, 2.368, 15.59], [3.118, 5.02, 21.805], [1.449, 9.121, 20.129], [6.881, 7.483, 19.566], [10.115, 10.275, 21.793], [1.44, 4.591, 14.922], [3.113, 2.299, 21.609], [0.051, 3.851, 18.877], [4.868, 0.89, 22.095], [10.118, 8.803, 23.183], [1.366, 0.887, 22.082], [10.107, 2.303, 21.603], [3.739, 0.943, 15.221], [5.58, 2.673, 17.484], [8.42, 6.216, 19.917], [8.366, 2.261, 23.566], [4.868, 6.138, 22.094], [4.754, 3.355, 19.954], [3.119, 8.801, 23.187], [6.628, 7.554, 21.608], [3.122, 7.547, 21.604], [3.12, 10.272, 21.796], [4.862, 4.699, 23.625], [3.671, 6.392, 17.809], [3.884, 3.88, 15.568], [1.368, 7.506, 23.552], [6.93, 0.405, 18.221], [0.367, 8.014, 16.579], [6.535, 2.131, 19.425], [8.378, 7.51, 23.565], [6.617, 5.026, 21.811], [6.564, 0.201, 15.741], [8.366, 0.894, 22.088], [1.367, 6.133, 22.086], [4.863, 4.804, 18.627], [4.861, 2.256, 23.571], [1.902, 8.864, 17.509], [4.873, 7.507, 23.563], [8.367, 4.704, 23.622], [10.117, 5.02, 21.801], [3.441, 6.495, 15.413], [6.623, 8.804, 23.193], [10.113, 3.55, 23.193], [1.369, 9.947, 23.608], [1.096, 8.683, 12.644], [3.452, 0.674, 17.874], [9.456, 5.345, 12.288], [5.012, 7.239, 16.358], [10.03, 7.775, 18.386], [4.291, 8.99, 16.465], [6.189, 9.764, 13.517], [2.466, 10.485, 16.293], [0.249, 5.4, 13.751], [4.908, 0.909, 19.86], [0.993, 6.059, 17.087], [8.88, 5.43, 17.244], [1.005, 8.402, 13.962], [6.374, 0.292, 14.389], [1.516, 9.124, 14.969], [5.974, 7.385, 14.7], [9.312, 9.19, 16.208], [5.153, 6.224, 19.967], [2.998, 3.88, 18.065], [6.972, 4.143, 18.976], [0.288, 7.236, 14.417], [8.139, 2.752, 14.151], [7.596, 4.17, 17.182], [6.917, 3.626, 15.356], [1.093, 1.058, 16.431], [2.622, 5.093, 16.399]]}, "run_times": ["melt and quench of 2 cells with the learned potential PET-MAD, 64 runs (170 atoms): 2,229 to 7,857 s each on 4 vCPUs (AMD EPYC, Intel Xeon).", "r²SCAN relaxation, 128 runs (170 atoms): 117 to 1,176 s each on 16 vCPUs (AMD EPYC, Intel Xeon).", "HSE06 single point, 4 runs (170 atoms): 427 to 1,407 s each on 16 vCPUs (AMD EPYC, Intel Xeon)."]}